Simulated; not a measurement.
{"formula": "Fe2Rh3Al", "space_group": "Cmmm", "property": "optical response and colour of a metal", "method": {"name": "r²SCAN", "program": "dft", "known_error": "In our tests on 21 metals, its reflectance near 633 nm missed the measured one by 4 percentage points in the median, but by 19 to 28 in copper, TiN and AuAl₂, and in an earlier test by 38 in VN."}, "notes": ["The spectrum is that of independent particles, without local fields or spin–orbit coupling. The free electrons' damping isn't calculated, but taken as 0.1 eV. The transitions between bands are smeared by 0.1 eV, and their lifetimes, which would smooth peaks and dips, are left out.", "A reflectance is a flat surface's at normal incidence, and the colour is that of its mirror reflection in daylight. They and ε are means over polarisations. The film is free-standing and has that mean ε, and the sunlight is AM1.5G. The sphere is far smaller than the wavelength, and a value for a range is a mean over photon energy. The dip is the lowest clear local minimum from 390 to 750 nm, and its place is only rough.", "These are the figures of the magnetic order that is given, and can change much with that order. The plasma energy and colour can be far off if the moments are false.", "The lowest plasmon is taken as the first energy at which ε₁ rises through zero with an ε₂ under 2, or under 5 if that zero is sharp. The strongest peak of energy loss can lie far higher. Over 8 eV ε₁ often grazes zero, so the plasmon can be many eV wide, and another zero could have counted. Its energy hasn't been tested against measurement.", "The remaining notes are on the crystal's structure and ground state.", "r²SCAN puts the magnetic metals Cr, Fe and Co too low in energy beside many of their compounds, so one that has been made can seem unstable, most of all where that element is among its competing phases.", "r²SCAN can give a metal moments that are too large, or that the real one lacks, and can choose the wrong order."], "caution": "The crystal's structure or ground state is in some doubt; see the notes after the results.", "structure": {"cell": {"a": 4.227, "b": 12.749, "c": 2.968}, "sites": [["Fe", "4i", 0, 0.3324, 0], ["Rh", "2c", 0.5, 0, 0.5], ["Rh", "4j", 0, 0.165, 0.5], ["Al", "2a", 0, 0, 0]], "relaxed_in": "r²SCAN", "starting_structure": "a calculated one from the Alexandria database"}, "values": {"unscreened_plasma_energy_of_free_electrons_eV": 4.38, "least_unscreened_plasma_energy_over_polarisations_eV": 3.77, "polarisation_of_plasmon_and_onset": "along c", "lowest_plasmon_eV": 16.78, "interband_onset_eV": null, "reflectance_percent": {"450 nm": 54, "550 nm": 54, "633 nm": 55, "650 nm": 55}, "permittivity_at_633_nm": {"ε1": 6.1, "ε2": 26}, "dip_in_reflectance": {"wavelength_nm": 480, "reflectance_percent": 53}, "interband_ε2": {"0.5 eV": 33, "0.75 eV": 20, "1 eV": 19, "1.25 eV": 27, "1.5 eV": 29, "2 eV": 26, "3 eV": 22, "5 eV": 6.4}, "colour_CIELAB": {"L*": 79, "a*": 1, "b*": 0, "C*": 1}, "sunlight_absorbed_by_an_opaque_piece_percent": 44, "daylight_through_a_10_nm_film_percent": 18, "width_of_hyperbolic_range_eV": 0.0, "absorption_of_a_small_sphere_in_water_um2_per_um3": {"400 to 700 nm": 11, "700 to 1350 nm": 4.4}, "mean_interband_ε2_from_800_to_2500_nm": 24}, "ground_state": {"method": "r²SCAN", "program": "dft", "energy_above_hull_meV_per_atom": 19, "magnetic_order": "ferromagnetic"}, "notes_on_the_results": {"notes": ["The free electrons' plasma energy is 4.38 eV (4.5 along a, 3.8 along b and 4.8 along c). The plasmon is given for light polarised along c, where the crystal conducts best. That polarisation's ε₁ first rises through zero at 0.91 eV, but with an ε₂ of 24 that is too damped to count as a plasmon. The lowest zero that is sharp, or has little loss, is the plasmon at 16.78 eV.", "Up to 8 eV, the mean ε₂ of the transitions between bands has a local peak of 30 at 1.4 eV. For light polarised along c, the ε₂ of the transitions between bands is already over 1 at 0.3 eV, the lowest energy that is looked at, so no onset is given. A clear window, in which it stays under 1 just above the plasmon, is looked for only where the plasmon lies under 5 eV.", "At 633 nm, depending on the polarisation, it reflects 56% along a, 55% along b and 53% along c, a contrast of 4 points by the unrounded values.", "The absorption of a small sphere of it in water has no strong, clear peak between 0.5 and 5 eV, but rises to 83 μm² per μm³ by 5 eV. The sphere's plasmon needs ε₁ near −3.5 and a small ε₂.", "From 6.17 eV to 6.55 eV, ε₁ is negative for one polarisation and positive for another, and that is the widest of several such stretches. But to count as hyperbolic it has to be larger in size than ε₂ in both, and no such range is 0.05 eV wide. Within that stretch it comes nearest at 6.32 eV, where ε is −0.60 + 4.8i along a, −0.67 + 4.8i along b and 0.45 + 4.6i along c.", "The remaining notes are on the crystal's structure and ground state.", "The ground state leaves out spin–orbit coupling, which is strong on Rh, and can change or remove the moments, and with them the order and any gap."]}, "run_times": {"this_property": ["r²SCAN single point with independent-particle optics (6 atoms, 1,080 k-points, 540-point k-mesh for the optics, 100 bands, k·p interpolation between the k-points, spin-polarised): 3.3 min on 4 vCPUs (AMD EPYC)."]}}